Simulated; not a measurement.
{"formula": "La6Sn3N2", "space_group": "I4/mmm", "property": "plasma frequency and Fermi velocity", "method": {"name": "r²SCAN", "program": "The DFT code and BoltzTraP2 26.3.1", "known_error": "In our tests on 28 metals, its plasma frequencies missed the measured ones by 13% in the median and were mostly too high, most of all in the magnets Fe and FeSn, at 1.7 and 2.6 times the measured."}, "notes": ["BoltzTraP2 interpolated the bands from 3553 irreducible k-points. The sums over the Fermi surface are at 300 K, without spin–orbit coupling. The plasma frequency is Drude's, unscreened. All electrons are taken to have one mean free path λ, which isn't calculated. Correlations that make electrons heavier are left out."], "caution": "Some of these results are doubtful; see the notes after them.", "values": {"plasma_frequency_eV": 0.89, "rms_fermi_velocity_1e5_m_per_s": 2.66, "resistivity_times_mean_free_path_1e-16_ohm_m2": 177, "lowest_plasma_frequency_eV": 0.6, "highest_plasma_frequency_eV": 1.0, "resistivity_times_mean_free_path_along_best_axis_1e-16_ohm_m2": 145, "resistivity_times_mean_free_path_along_worst_axis_1e-16_ohm_m2": 320}, "structure": {"cell": {"a": 4.997, "c": 26.428}, "sites": [["La", "4e", 0, 0, 0.3054], ["La", "8g", 0, 0.5, 0.0851], ["Sn", "2a", 0, 0, 0], ["Sn", "4e", 0, 0, 0.1752], ["N", "4e", 0, 0, 0.3938]], "relaxed_in": "r²SCAN", "starting_structure": "a calculated one from the Alexandria database"}, "ground_state": {"method": "r²SCAN", "program": "dft", "energy_above_hull_meV_per_atom": 0, "magnetic_order": "none"}, "notes_on_the_results": {"notes": ["The plasma frequency is 1.00 eV in the ab plane and 0.60 along c, with a root mean square of 0.89. On their own k-mesh, these sums have 0.13 states per eV and atom at the Fermi level.", "The resistivity times λ is 145 × 10⁻¹⁶ Ω m² in the ab plane and 320 along c, with a harmonic mean of 177.", "In this method it has few carriers, whose number rests on a slight overlap of the bands, so these figures are only rough.", "The remaining notes are on the crystal's structure and ground state.", "The ground state's bands, in r²SCAN, touch or overlap only slightly, and that functional can close a real gap."]}, "run_times": {"this_property": ["r²SCAN single point with band energies (11 atoms, 128 k-points, bands at 35 k-points): 29 s on 4 vCPUs (AMD EPYC).", "r²SCAN single point with band energies, 11 runs (11 atoms, 128 k-points): from 14 s (bands at 72 k-points) to 93 s (bands at 1,776 k-points) on 16 vCPUs (AMD EPYC), summing to 7.5 min.", "BoltzTraP2, band interpolation and Boltzmann transport, 5 runs (11 atoms, 9 bands): from 3 s (35 irreducible k-points) to 15 s (1,223 irreducible k-points) on 4 vCPUs (AMD EPYC), summing to 30 s.", "BoltzTraP2, band interpolation and Boltzmann transport (11 atoms, 9 bands, 3,553 irreducible k-points): 55 s on 32 vCPUs (Intel Xeon).", "Together these used 2.5 vCPU-hours."]}}